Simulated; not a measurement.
{"formula": "Li2Pd", "space_group": "P6/mmm", "property": "Seebeck coefficient against doping and temperature", "of": {"carriers": "electrons"}, "method": {"name": "Boltzmann equation at a constant relaxation time, on HSE06's bands with spin–orbit coupling, as our own script fitted them to its levels and r²SCAN's", "program": "The DFT code and BoltzTraP2 26.3.1", "known_error": "In our tests on five undoped semimetals at 300 K, it had the wrong sign in two, and missed the measured coefficients by 8 to 79 μV/K, while it gave another, Fe₂VAl, a false gap of about 1 eV. In later tests with the DFT code on ScAs and WSi₂, whose bands overlap by over 1 eV, it had the right signs, and missed their small coefficients by up to 7 μV/K. Our only test on a doped crystal whose bands overlap by over 0.1 eV in r²SCAN was Cu₃SbSe₄, which is really a semiconductor, and there it missed measured coefficients by up to 370 μV/K."}, "notes": ["Each mass is that of one parabolic band with as many electrons and the same conductivity or Seebeck coefficient. Those are of the electrons alone, and count the undoped crystal's own among them.", "The values without an axis are for grains of all orientations side by side.", "While one sign of carrier conducts, the coefficient depends on how the relaxation time changes with energy, and not on its length. The second set of values has scattering in proportion to the density of states, which in doped crystals missed measurements by more, nearly always falling short, and sometimes had the wrong sign. Among undoped semimetals it had the measured sign in CoSi, NbP, NbAs, TaAs and ScAs, but on r²SCAN's bands not in Fe₂VAl.", "Doping only moves the Fermi level in the static crystal's bands, which is crude at 10²¹ per cm³. Phonon drag and polarons are left out, and whether the crystal can be so doped or so heated isn't calculated."], "caution": "Some of these results are doubtful; see the notes after them.", "structure": {"cell": {"a": 4.224, "c": 2.682}, "sites": [["Li", "2c", "1/3", "2/3", 0], ["Pd", "1b", 0, 0, 0.5]], "relaxed_in": "r²SCAN", "starting_structure": "a measured one from the Crystallography Open Database"}, "values": {"net_doping_per_cm3": [1e+18, 1e+19, 1e+20, 1e+21], "seebeck_coefficient_microvolt_per_K": {"300 K": [-3, -3, -3, -3], "600 K": [-6, -6, -6, -7], "900 K": [-9, -9, -10, -10]}, "seebeck_coefficient_with_scattering_by_density_of_states_microvolt_per_K": {"300 K": [4, 4, 3, -2], "600 K": [4, 4, 4, 1], "900 K": [4, 4, 4, 2]}, "seebeck_coefficient_by_axis_microvolt_per_K": {"a": {"300 K": [-6, -6, -6, -6], "600 K": [-12, -12, -12, -12], "900 K": [-18, -18, -18, -19]}, "c": {"300 K": [-2, -2, -2, -1], "600 K": [-3, -3, -3, -3], "900 K": [-4, -4, -4, -4]}}, "conductivity_over_relaxation_time_1e18_per_ohm_m_s": {"300 K": [840, 840, 850, 870], "600 K": [840, 850, 850, 870], "900 K": [850, 850, 850, 870]}, "conductivity_over_relaxation_time_by_axis_1e18_per_ohm_m_s": {"a": {"300 K": [510, 510, 520, 540], "600 K": [520, 520, 520, 540], "900 K": [520, 520, 520, 540]}, "c": {"300 K": [1500, 1500, 1500, 1500], "600 K": [1500, 1500, 1500, 1500], "900 K": [1500, 1500, 1500, 1500]}}, "undoped_seebeck_coefficient_microvolt_per_K": {"300 K": -3, "600 K": -6, "900 K": -9}, "undoped_seebeck_coefficient_with_scattering_by_density_of_states_microvolt_per_K": {"300 K": 4, "600 K": 4, "900 K": 4}, "undoped_seebeck_coefficient_by_axis_microvolt_per_K": {"a": {"300 K": -6, "600 K": -12, "900 K": -18}, "c": {"300 K": -2, "600 K": -3, "900 K": -4}}, "undoped_conductivity_over_relaxation_time_1e18_per_ohm_m_s": {"300 K": 840, "600 K": 840, "900 K": 850}, "undoped_conductivity_over_relaxation_time_by_axis_1e18_per_ohm_m_s": {"a": {"300 K": 510, "600 K": 520, "900 K": 520}, "c": {"300 K": 1500, "600 K": 1500, "900 K": 1500}}, "undoped_carriers_of_each_sign_per_cm3": {"300 K": 9.4e+21, "600 K": 9.4e+21, "900 K": 9.4e+21}, "fermi_level_above_the_conduction_band_bottom_eV": {"300 K": [1.67, 1.67, 1.67, 1.73], "600 K": [1.67, 1.67, 1.67, 1.73], "900 K": [1.66, 1.66, 1.67, 1.72]}, "conductivity_mass_in_electron_masses": {"300 K": [0.62, 0.62, 0.62, 0.63], "600 K": [0.62, 0.62, 0.62, 0.63], "900 K": [0.62, 0.62, 0.62, 0.63]}, "seebeck_mass_in_electron_masses": {"300 K": [0.9, 0.9, 0.91, 1.0], "600 K": [0.93, 0.93, 0.94, 1.0], "900 K": [0.94, 0.94, 0.95, 1.0]}, "highest_power_factor_over_relaxation_time_1e10_W_per_m_K2_s": {"300 K": 0.93, "600 K": 4.0, "900 K": 8.6}, "doping_at_that_power_factor_per_cm3": {"300 K": 4e+20, "600 K": 1e+21, "900 K": 1e+21}, "seebeck_coefficient_at_that_power_factor_microvolt_per_K": {"300 K": -3, "600 K": -7, "900 K": -10}, "overlap_of_these_bands_eV": 3.46}, "ground_state": {"method": "r²SCAN", "program": "dft", "energy_above_hull_meV_per_atom": 0, "magnetic_order": "none"}, "notes_on_the_results": {"notes": ["The bands are r²SCAN's, corrected by a fit to HSE06's own levels at 93 k-points. Near the edges the fit misses a point that is left out of it by about 20 meV, on average.", "The bands have an overlap of 3.46 eV, against an overlap of 2.70 eV in r²SCAN with spin–orbit coupling. A narrow gap or an overlap can change much with the method, and these results with it.", "Within 0.3 eV of their bottom, the conduction bands have minima at M (3 valleys). Near the conduction band's bottom the fit misses one of HSE06's own levels by 28 meV, so a valley there may be only the fit's, and the electrons' masses and coefficients may be well off. Valleys with a barrier of under 15 meV between them count as one.", "BoltzTraP2 interpolated the bands from 575 k-points that symmetry leaves distinct, and misses further points in and around the overlap by about 9 meV.", "If the real crystal has a gap, even HSE06 may leave it too narrow or closed, since the structure was relaxed without one, which can move the bonds that set it.", "The undoped crystal's own electrons and holes change the coefficient by 10 μV/K or more up to 10²¹ per cm³ at 300 K, up to 10²¹ at 600 K and up to 10²¹ at 900 K, and the second set's often at heavier doping and lower temperature too. Those values hang on the overlap, and on giving electrons and holes the same relaxation time.", "The undoped values hang on the overlap, and the coefficient above all on the assumption that electrons and holes have the same relaxation time. At 300, 600 and 900 K the two sets disagree even in its sign, so the bands alone don't settle it.", "The highest power factor is sought among the dopings of 10¹⁷ to 10²¹ per cm³ that give the coefficient the carriers' own sign, and leave the Fermi level within 0.5 eV of the overlap. At 600 and 900 K it is still rising at one of those limits. At 300, 600 and 900 K its coefficient is under 100 μV/K in size, so the carriers' own conduction of heat would leave a poor thermoelectric."]}, "run_times": {"this_property": ["r²SCAN+SOC single point with band energies, 4 runs (3 atoms, 1,500 k-points): from 10 s (bands at 14 k-points) to 19 s (bands at 25 k-points) on 4 vCPUs (Intel Xeon), summing to 63 s.", "r²SCAN+SOC single point with band energies, 2 runs (3 atoms, 1,500 k-points): 6 s (bands at 239 k-points) and 11 s (bands at 276 k-points) on 16 vCPUs (AMD EPYC).", "Gaussian-process model of a hybrid's correction to the bands, 4 runs: 1 to 2 s each on 4 vCPUs (AMD EPYC), summing to 6 s.", "HSE06+SOC single point with band energies, 3 runs (3 atoms, 200 k-points, light settings): from 21 s (bands at 28 k-points) to 30 s (bands at 20 k-points) on 16 vCPUs, summing to 73 s.", "BoltzTraP2, band interpolation and Boltzmann transport (3 atoms, 6 bands, 575 irreducible k-points): 15 s on 4 vCPUs (AMD EPYC).", "BoltzTraP2, band interpolation and search for valleys (3 atoms, 6 bands, 575 irreducible k-points): 9 s on 4 vCPUs (AMD EPYC).", "Together these used 30 vCPU-minutes."]}}